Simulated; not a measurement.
{"formula": "Cs2LiSrCl5", "space_group": "Cmc2_1", "property": "effective masses", "method": {"name": "r²SCAN+rVV10 without spin–orbit coupling or phonons, as the bare bands' conductivity masses, averaged over each edge's carriers at 300 K", "program": "The DFT code and BoltzTraP2 26.3.1", "known_error": "We have no test on bands as narrow as its holes', whose masses depend strongly on the functional, and whose real carriers often hop as small polarons, while in our tests the electrons' masses of 12 semiconductors were 8% off HSE06's."}, "notes": ["A carrier's mass is the harmonic mean over directions.", "The distance to the next band is the least at one k-point, among the states within 0.1 eV of the edge.", "A density-of-states mass gives the effective density of states at 300 K, and can lie under the conductivity mass where a band isn't parabolic.", "Values are capped at 50 mₑ. A heavier mass is only rough, and the interpolation's noise can make it far too light.", "The remaining notes are on the crystal's structure and ground state.", "The gap of a halide in r²SCAN+rVV10 is typically 25 to 35% too narrow, by our tests."], "structure": {"cell": {"a": 4.403, "b": 18.715, "c": 14.124}, "sites": [["Cs", "4a", 0, 0.1095, 0], ["Cs", "4a", 0, 0.1338, 0.3518], ["Li", "4a", 0, 0.4574, 0.2605], ["Sr", "4a", 0, 0.188, 0.6599], ["Cl", "4a", 0, 0.0341, 0.685], ["Cl", "4a", 0, 0.3005, 0.0276], ["Cl", "4a", 0, 0.3255, 0.2968], ["Cl", "4a", 0, 0.338, 0.6732], ["Cl", "4a", 0, 0.4932, 0.9071]], "relaxed_in": "r²SCAN+rVV10", "starting_structure": "a calculated one from the Alexandria database"}, "values": {"electron_mass_mₑ": 0.53, "electron_masses_by_direction_mₑ": {"along a": 0.43, "along c": 0.55, "along b": 0.66}, "electron_density_of_states_mass_mₑ": 0.53, "effective_density_of_conduction_states_at_300_K_per_cm3": 9.5e+18, "conduction_bottom_at": "Γ", "distance_to_the_next_conduction_band_eV": 0.08, "hole_mass_mₑ": 13, "hole_masses_by_direction_mₑ": {"along a": 6.8, "along c": 15, "along b": "over 50"}, "hole_density_of_states_mass_mₑ": 10, "effective_density_of_valence_states_at_300_K_per_cm3": 8.4e+20, "valence_top_at": "Γ", "distance_to_the_next_valence_band_eV": 0.0}, "ground_state": {"method": "r²SCAN+rVV10", "program": "dft", "energy_above_hull_meV_per_atom": 38, "magnetic_order": "none"}, "notes_on_the_results": {"notes": ["Holes, whose edge lies at Γ: 6.78 mₑ along a, 14.7 along c and 79 along b, with a harmonic mean of 13.1. Their density-of-states mass, with all bands and valleys, is 10.4 mₑ. At the edge's own wavevector, the next band lies 0.07 eV lower. Among the states within 0.1 eV of the edge, that vertical distance falls to zero.", "The interpolation failed our checks on a uniform k-mesh of 120 points, so these masses are from one of 324, with any finer points near the band edges."]}, "run_times": {"this_property": ["r²SCAN+rVV10 single point with band energies, 10 runs (18 atoms, 20 k-points): from 15 s (bands at 28 k-points) to 94 s (bands at 320 k-points) on 16 vCPUs, summing to 8.7 min.", "BoltzTraP2, band interpolation and Boltzmann transport, 2 runs (18 atoms, 12 bands): 3 s (268 irreducible k-points) and 6 s (792 irreducible k-points) on 4 vCPUs (AMD EPYC).", "Together these used 2.3 vCPU-hours."]}}